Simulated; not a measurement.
{"formula": "CaNi4Ag", "space_group": "F-43m", "property": "magnetic ground state among collinear orders", "method": {"name": "r²SCAN", "program": "dft", "known_error": "On metals of V to Ni other than oxides and halides in our tests, it told rightly whether a magnet has a net moment or is an antiferromagnet in 82 of 96, made strong magnets' net moments 14% too large on average, and gave moments to 13 of 22 that have no magnetic order. Its competing phases and elements may have used any of our builds. Put on one zero, their energies agreed within 0.13 meV per atom in nine of ten, but about one magnetic run in fifty ended in another state."}, "notes": ["The moments are spins alone, and a site's is that within a sphere whose radius is about 0.4 of its atom's shortest bond.", "Moments that are too large can reverse the polarisation's sign, as they do in iron.", "In our tests r²SCAN made most magnetic metals' net moments too large, a few by over half. A weak moment can be several times too large, and even a large one may not be real."], "caution": "Some of these results are doubtful; see the notes after them.", "structure": {"cell": {"a": 6.934}, "sites": [["Ca", "4a", 0, 0, 0], ["Ni", "16e", 0.6246, 0.6246, 0.6246], ["Ag", "4c", 0.25, 0.25, 0.25]], "relaxed_in": "r²SCAN", "starting_structure": "a calculated one from the Alexandria database"}, "values": {"magnetic_order": "ferromagnetic", "kind_of_order_is_decided_in_this_method": true, "net_moment_μB_per_formula_unit": 1.84, "magnetisation_T": 0.26, "site_moments_μB": {"Ca": -0.04, "Ni": 0.53}, "spin_polarisation_at_fermi_level_percent": -42, "list_of_orders": [{"order": "parallel spins", "energy_meV_per_magnetic_atom": 0}, {"order": "no moments", "energy_meV_per_magnetic_atom": 14.7}, {"order": "spins opposed in half of the Ni–Ni pairs at 4.25 Å (0.3 μB on only 3/4 of the Ni)", "energy_meV_per_magnetic_atom": 15.9}]}, "ground_state": {"method": "r²SCAN", "program": "dft", "energy_above_hull_meV_per_atom": 95}, "notes_on_the_results": {"notes": ["By their coarse meshes of k-points, the list's energies can be several meV off.", "The polarisation is averaged over about 0.1 eV, and is negative since it favours the minority spin.", "This is the lowest state found from nine collinear starts. The list's distances and energies, per Ni, are from rougher runs with fewer k-points, on the structure relaxed from parallel spins. With the two compared states relaxed and with the full k-points, the best other state lies 15.2 meV per Ni higher."]}}